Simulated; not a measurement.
{"material": "HfO2 with Ba on 3.12% of the cation sites and compensating vacancies on 1.56% of the O sites, as a (001) film at +1% biaxial strain", "wanted": "its permittivity, stiffness and piezoelectric constants", "series": ["Fluorite oxides with 1 Ba on cation sites and 1 anion vacancy, in a cell of 32 formula units, as a (001) film at +1% strain: the host changes", "HfO2 with 1 X on cation sites and 1 anion vacancy, in a cell of 32 formula units, as a (001) film at +1% strain: the element X changes", "HfO2 with 1 Ba on cation sites and 1 anion vacancy, in a cell of 32 formula units, as a (001) film: the strain changes"], "method": "Plane-wave PAW DFT in our DFT code, at 0 K, in a neutral periodic cell of 32 formula units, Hf31BaO63, with a smooth cutoff centred at 570 eV (510 in HSE06). Structures were searched with the learned potential PET-MAD, and relaxed on the forces of r²SCAN+rVV10. The cations are in one fixed quasi-random arrangement. Vacancies and guest anions are on the lowest sites that a search of each stress-free phase found. The search for the tetragonal phase leans against forms in which Hf and Zr lose their eighth bond, so such a form can lie lower. The film is a bulk cell with no surfaces, whose plane is held at this strain from the same composition's stress-free polar phase (positive is tensile). It can stretch and shear out of that plane. The other phases are clamped to that plane, each in the lowest of the orientations that fit it best. One that wasn't found may last in an orientation that fits less well. Values in r²SCAN, PBEsol and LDA are each relaxed again in that functional, on its own lattice. Gaps are between the last filled and the first empty level on four k-points that include Γ, after a search for lower electronic states, and HSE06's are on the r²SCAN+rVV10 structures. Optical permittivities and Born charges are by perturbation theory, on k-points that our DFT code refines. The ions' harmonic response, the stiffness and the Berry phases are by finite differences on the k-point (¼, ¼, ¼).", "definitions": "Permittivities are relative and at fixed strain, stiffnesses are at fixed field, and piezoelectric constants are the proper ones. All are those of one domain, with no part from moving walls, hopping defects or a change of phase. Axes 1, 2 and 3 are x, y and z, which lie along or near each cell's a, b and c. In the polar phase a is the long axis, and c points along the polarisation as counted from the fluorite structure. The tetragonal phase has a cell like the fluorite's, and its fourfold axis is that of its largest shift, which is usually a. d33f is along the normal of the film, with the plane across it clamped. A mean is a third of the trace. Stiffnesses are the slopes of the stress in the strained state, and C13 is that of σ3. The effective polar frequency is that at which one vibration with all the Born charges' strength would give the ions' part of the permittivity. The shifts are means along axis 3, for a field or a strain along it, and linearity is tested only there. Coordinations are Hoppe's effective ones.", "known_errors": ["Mean errors of r²SCAN+rVV10 against measurements at room temperature, with marks that were set beforehand: monoclinic and polar fluorites' static permittivity, 17% on 4 values (mark 25%); bulk yttria-stabilised zirconia's static permittivity, 21% on 4 values (mark 20%) and 44% on 1 change with doping, which misses; doped tetragonal and cubic films' static permittivity, 41% on 6 values (mark 25%), which misses; yttria-stabilised zirconia's optical permittivity, 9% on 1 value (mark 10%).", "For HfO2 and its alloys alone, the sizes were off by these amounts: static permittivity −31 to +145% (8 values).", "For ZrO2 and its alloys alone, the sizes were off by these amounts: static permittivity −11 to +27% (6 values); optical permittivity +9% (1 value).", "Laboratories differ by up to about half on these permittivities. Stiffnesses, piezoelectric constants, strained films and uncompensated vacancies weren't checked against measurements.", "Against denser k-meshes, in one or two doped cells, the semilocal permittivities, stiffnesses and e33 moved by 0.2% at most, and the shears' e by under 2%, but the one k-point splits tetragonal HfO2's two equal principal values by up to 6%.", "In 16 polar cells VASP, along our DFT code's patterns of shifts, differed on average by 2.9% in the ions' part of ε33, 3.7% in e33 and 0.6% in C33.", "In 3 doped hafnias, the standard deviation between two or three quasi-random arrangements was 0 to 2% in the monoclinic phase's mean static permittivity, 1 to 5% in the polar one's, 18 to 39% in the tetragonal one's and 7 to 43% in e33.", "In 5 doped zirconias, the standard deviation between two or three quasi-random arrangements was 0 to 1% in the monoclinic phase's mean static permittivity, 1 to 10% in the polar one's, 2 to 7% in the tetragonal one's and 3 to 32% in e33."], "doubts": ["Some of these results are doubtful; see the notes after them."], "phases": {"polar orthorhombic (Pca2₁)": {"mean_static_permittivity": {"r²SCAN+rVV10": 22.4, "r²SCAN": 23.4, "PBEsol": 23.9, "LDA": 22.4}, "static_permittivity_normal_to_the_film": {"r²SCAN+rVV10": 23.1, "r²SCAN": 24.2, "PBEsol": 24.2, "LDA": 22.5}, "static_permittivity_11_22_33": {"r²SCAN+rVV10": [20.0, 23.9, 23.1], "r²SCAN": [20.6, 25.3, 24.2], "PBEsol": [21.4, 26.0, 24.2], "LDA": [20.3, 24.3, 22.5]}, "mean_optical_permittivity": {"r²SCAN+rVV10": 4.7, "r²SCAN": 4.67, "PBEsol": 5.11, "LDA": 5.13}, "e33_C_per_m2": {"r²SCAN+rVV10": -1.7, "r²SCAN": -1.66, "PBEsol": -1.64, "LDA": -1.74}, "e31_C_per_m2": {"r²SCAN+rVV10": -2.17, "r²SCAN": -2.66, "PBEsol": -2.14, "LDA": -1.69}, "e32_C_per_m2": {"r²SCAN+rVV10": -1.74, "r²SCAN": -1.83, "PBEsol": -1.7, "LDA": -1.61}, "e15_C_per_m2": {"r²SCAN+rVV10": -0.41, "r²SCAN": -0.52, "PBEsol": -0.41, "LDA": -0.29}, "e24_C_per_m2": {"r²SCAN+rVV10": 0.46, "r²SCAN": 0.41, "PBEsol": 0.49, "LDA": 0.55}, "d33f_pm_per_V": {"r²SCAN+rVV10": -4.66, "r²SCAN": -4.56, "PBEsol": -4.72, "LDA": -4.84}, "C11_C22_C33_GPa": {"r²SCAN+rVV10": [334, 369, 365], "r²SCAN": [293, 365, 366], "PBEsol": [318, 353, 349], "LDA": [366, 371, 361]}, "C23_C13_C12_GPa": {"r²SCAN+rVV10": [114, 93, 113], "r²SCAN": [112, 79, 97], "PBEsol": [111, 93, 111], "LDA": [119, 112, 132]}, "C44_C55_C66_GPa": {"r²SCAN+rVV10": [92, 83, 117], "r²SCAN": [89, 74, 110], "PBEsol": [85, 77, 109], "LDA": [91, 88, 120]}, "gap_eV": {"r²SCAN+rVV10": 4.42, "r²SCAN": 4.45, "PBEsol": 3.87, "LDA": 3.85, "HSE06": 5.5}, "lattice_constants_A": {"r²SCAN+rVV10": [5.305, 5.069, 5.041], "r²SCAN": [5.322, 5.083, 5.059], "PBEsol": [5.301, 5.071, 5.038], "LDA": [5.254, 5.028, 4.99]}, "what_explains_them_in_r²SCAN+rVV10": {"angles_deg": [90.1, 90.1, 90.0], "volume_per_cation_site_A3": 33.89, "density_g_per_cm3": 10.224, "by_element": {"Ba": {"coordination": 7.0, "bond_A": 2.6, "bader_charge_e": 1.53, "mean_born_charge_e": 2.85, "shift_against_O_pm_per_MV_per_cm": 0.5, "shift_against_O_pm_per_percent_of_strain": -1.9}, "Hf": {"coordination": 6.6, "bond_A": 2.135, "bader_charge_e": 2.73, "mean_born_charge_e": 5.18, "shift_against_O_pm_per_MV_per_cm": 0.78, "shift_against_O_pm_per_percent_of_strain": -1.18}, "O": {"coordination": 3.3, "bond_A": 2.135, "bader_charge_e": -1.37, "mean_born_charge_e": -2.59}}, "mean_stress_in_the_plane_GPa": 4.3, "anions'_mean_polar_shift_A": 0.279, "vacancies'_and_guest_anions'_sites": [{"what": "anion vacancy", "bonded_sites": ["Ba", "Hf", "Hf"], "nearest_dopant_A": 2.0}], "effective_polar_frequency_per_cm": 292, "ions'_part_of_the_permittivity_33": {"linear": 18.5, "between fields of ±1 MV/cm": 18.5}, "with_the_ions_clamped": {"e33_C_per_m2": 0.56, "C33_GPa": 429}, "ions'_part_of_e33_C_per_m2": {"linear": -2.26, "between strains of ±0.5%": -2.27}}, "second_code": {"method": "VASP 6.6.1, in r²SCAN+rVV10 at 600 eV on a shifted 2×2×2 k-mesh, from its own forces, stresses and Berry phases at our DFT code's structure, with the ions free only along our DFT code's patterns of shifts", "ions'_part_of_the_permittivity_33": {"our DFT code": 18.5, "VASP": 17.95}, "e33_C_per_m2": {"our DFT code": -1.7, "VASP": -1.73}, "C33_GPa": {"our DFT code": 365, "VASP": 368}}}, "tetragonal (P4₂/nmc)": {"orientation": "It has its fourfold axis in the film's plane.", "mean_static_permittivity": {"r²SCAN+rVV10": 33.2, "PBEsol": 35.6, "LDA": 32.2}, "static_permittivity_normal_to_the_film": {"r²SCAN+rVV10": 37.1, "PBEsol": 40.2, "LDA": 34.4}, "static_permittivity's_principal_values": {"r²SCAN+rVV10": [24.4, 31.8, 43.3], "PBEsol": [26.1, 34.5, 46.3], "LDA": [24.8, 32.2, 39.6]}, "mean_optical_permittivity": {"r²SCAN+rVV10": 4.69, "PBEsol": 5.09, "LDA": 5.12}, "gap_eV": {"r²SCAN+rVV10": 4.78, "PBEsol": 4.23, "LDA": 4.19, "HSE06": 5.95}, "lattice_constants_A": {"r²SCAN+rVV10": [5.305, 5.069, 5.074], "PBEsol": [5.301, 5.071, 5.07], "LDA": [5.254, 5.028, 5.024]}, "share_of_Hf_and_Zr_with_eight_bonds_of_those_that_vacancies_allow": {"r²SCAN+rVV10": 0.37, "PBEsol": 0.33, "LDA": 0.37}, "no_value": {"r²SCAN": "It distorted past our own limits for counting it as that phase. It ended 0.42 Å rms from the pure tetragonal phase, with 8 atoms over 0.7 Å from its sites, and 35% of the way to the antipolar phase."}, "what_explains_them_in_r²SCAN+rVV10": {"angles_deg": [91.3, 88.1, 90.0], "volume_per_cation_site_A3": 34.08, "density_g_per_cm3": 10.167, "by_element": {"Ba": {"coordination": 8.1, "bond_A": 2.647, "bader_charge_e": 1.55, "mean_born_charge_e": 2.81, "shift_against_O_pm_per_MV_per_cm": 1.56}, "Hf": {"coordination": 6.4, "bond_A": 2.134, "bader_charge_e": 2.73, "mean_born_charge_e": 5.19, "shift_against_O_pm_per_MV_per_cm": 1.39}, "O": {"coordination": 3.2, "bond_A": 2.138, "bader_charge_e": -1.37, "mean_born_charge_e": -2.6}}, "mean_stress_in_the_plane_GPa": 4.5, "anions'_mean_tetragonal_shift_along_a_b_c_A": [0.24, 0.03, 0.1], "vacancies'_and_guest_anions'_sites": [{"what": "anion vacancy", "bonded_sites": ["Ba", "Hf", "Hf", "Hf"], "nearest_dopant_A": 2.4}], "effective_polar_frequency_per_cm": 229, "ions'_part_of_the_permittivity_33": {"linear": 32.4, "between fields of ±1 MV/cm": 32.8}}}, "monoclinic (P2₁/c)": {"orientation": "It has its long axis (when stress-free) along the film's normal and its twofold axis in the film's plane.", "mean_static_permittivity": {"r²SCAN+rVV10": 18.3, "r²SCAN": 18.9, "PBEsol": 19.3, "LDA": 18.3}, "static_permittivity_normal_to_the_film": {"r²SCAN+rVV10": 15.5, "r²SCAN": 16.2, "PBEsol": 16.3, "LDA": 15.3}, "static_permittivity's_principal_values": {"r²SCAN+rVV10": [15.0, 19.7, 20.1], "r²SCAN": [15.7, 20.0, 21.0], "PBEsol": [15.9, 20.8, 21.3], "LDA": [14.9, 19.9, 20.1]}, "mean_optical_permittivity": {"r²SCAN+rVV10": 4.59, "r²SCAN": 4.55, "PBEsol": 4.96, "LDA": 4.99}, "gap_eV": {"r²SCAN+rVV10": 4.59, "r²SCAN": 4.59, "PBEsol": 3.99, "LDA": 3.96, "HSE06": 5.68}, "lattice_constants_A": {"r²SCAN+rVV10": [5.305, 5.069, 5.218], "r²SCAN": [5.322, 5.083, 5.25], "PBEsol": [5.301, 5.071, 5.232], "LDA": [5.254, 5.028, 5.177]}, "what_explains_them_in_r²SCAN+rVV10": {"angles_deg": [98.8, 90.1, 90.0], "volume_per_cation_site_A3": 34.67, "density_g_per_cm3": 9.996, "by_element": {"Ba": {"coordination": 5.8, "bond_A": 2.553, "bader_charge_e": 1.54, "mean_born_charge_e": 2.88, "shift_against_O_pm_per_MV_per_cm": 0.55}, "Hf": {"coordination": 6.6, "bond_A": 2.131, "bader_charge_e": 2.72, "mean_born_charge_e": 5.11, "shift_against_O_pm_per_MV_per_cm": 0.45}, "O": {"coordination": 3.4, "bond_A": 2.133, "bader_charge_e": -1.36, "mean_born_charge_e": -2.56}}, "mean_stress_in_the_plane_GPa": 3.4, "vacancies'_and_guest_anions'_sites": [{"what": "anion vacancy", "bonded_sites": ["Ba", "Hf", "Hf"], "nearest_dopant_A": 2.1}], "effective_polar_frequency_per_cm": 328, "ions'_part_of_the_permittivity_33": {"linear": 11.1, "between fields of ±1 MV/cm": 11.1}}}}, "changes": {"from": "HfO2 with Ba on 3.12% of the cation sites and compensating vacancies on 1.56% of the O sites, as a (001) film at 0% biaxial strain", "the polar phase's static permittivity normal to the film": {"r²SCAN+rVV10": 0.9, "r²SCAN": 1.2, "PBEsol": 1.0, "LDA": 0.6, "methods_agree_on_the_sign": "yes"}, "the polar phase's e33, in C/m²": {"r²SCAN+rVV10": -0.29, "r²SCAN": -0.37, "PBEsol": -0.29, "LDA": -0.23, "methods_agree_on_the_sign": "yes"}, "the polar phase's d33 with its plane clamped, in pm/V": {"r²SCAN+rVV10": -0.95, "r²SCAN": -1.19, "PBEsol": -1.02, "LDA": -0.82, "methods_agree_on_the_sign": "yes"}, "the tetragonal phase's static permittivity normal to the film, with its fourfold axis in the film's plane": {"r²SCAN+rVV10": 4.5, "PBEsol": 5.4, "LDA": 1.9, "methods_agree_on_the_sign": "yes", "note": "In at least one method the other case's tetragonal cell is far from its pure phase."}, "the monoclinic phase's static permittivity normal to the film, with its long axis (when stress-free) along the film's normal and its twofold axis in the film's plane": {"r²SCAN+rVV10": 0.4, "r²SCAN": 0.6, "PBEsol": 0.5, "LDA": 0.3, "methods_agree_on_the_sign": "yes"}}, "r²SCAN+rVV10_structure_of_the_polar_phase": {"cell_A": [[10.611, 0.0, 0.0], [0.0, 10.139, 0.0], [-0.019, -0.021, 10.082]], "fractional_positions": {"Ba": "0.0085 0.0309 0.0133", "Hf": "0.9804 0.9896 0.5005; 0.0132 0.7601 0.7552; 0.0141 0.7548 0.2480; 0.9818 0.4843 0.9967; 0.9807 0.4973 0.5032; 0.0154 0.2604 0.7399; 0.0092 0.2675 0.2715; 0.7677 0.9888 0.7485; 0.7629 0.9882 0.2500; 0.7389 0.7604 0.0017; 0.7329 0.7587 0.5005; 0.7646 0.4896 0.7506; 0.7639 0.4921 0.2480; 0.7265 0.2556 0.9984; 0.7278 0.2544 0.4979; 0.4841 0.9870 0.9993; 0.4809 0.9878 0.5010; 0.5179 0.7565 0.7508; 0.5154 0.7567 0.2500; 0.4882 0.4942 0.9987; 0.4825 0.4914 0.4977; 0.5163 0.2558 0.7470; 0.5132 0.2557 0.2496; 0.2645 0.9850 0.7529; 0.2649 0.9861 0.2546; 0.2361 0.7523 0.9979; 0.2293 0.7571 0.5009; 0.2662 0.4934 0.7452; 0.2642 0.4902 0.2471; 0.2529 0.2633 0.9879; 0.2350 0.2550 0.4969", "O": "0.8628 0.8516 0.8707; 0.8825 0.8533 0.6244; 0.8643 0.8562 0.3788; 0.8741 0.8399 0.1334; 0.9326 0.5854 0.8209; 0.8143 0.5908 0.5716; 0.9304 0.5872 0.3221; 0.8144 0.5813 0.0669; 0.8640 0.3490 0.8751; 0.8828 0.3582 0.6236; 0.8615 0.3559 0.3776; 0.8899 0.3463 0.1263; 0.9274 0.0941 0.7821; 0.8087 0.0839 0.5542; 0.9344 0.0876 0.3078; 0.7918 0.0933 0.0770; 0.6151 0.8927 0.8772; 0.6320 0.8919 0.6255; 0.6122 0.8910 0.3760; 0.6311 0.8923 0.1261; 0.6815 0.6563 0.8199; 0.5647 0.6579 0.5690; 0.6816 0.6566 0.3207; 0.5677 0.6583 0.0720; 0.6138 0.3931 0.8730; 0.6334 0.3914 0.6244; 0.6119 0.3923 0.3741; 0.6346 0.3907 0.1252; 0.6776 0.1561 0.8189; 0.5625 0.1567 0.5698; 0.6770 0.1579 0.3199; 0.5506 0.1616 0.0671; 0.3699 0.8525 0.8770; 0.3818 0.8551 0.6278; 0.3638 0.8517 0.3777; 0.3884 0.8579 0.1264; 0.4321 0.5915 0.8210; 0.3163 0.5905 0.5696; 0.4298 0.5868 0.3168; 0.3160 0.5834 0.0689; 0.3705 0.3588 0.8675; 0.3852 0.3543 0.6199; 0.3611 0.3542 0.3697; 0.3876 0.3571 0.1203; 0.4248 0.0936 0.8250; 0.3129 0.0885 0.5715; 0.4290 0.0886 0.3218; 0.2925 0.0866 0.0705; 0.1288 0.8802 0.8707; 0.1296 0.8961 0.6247; 0.1121 0.8913 0.3770; 0.1484 0.8673 0.1373; 0.1796 0.6506 0.8212; 0.0651 0.6595 0.5748; 0.1815 0.6527 0.3270; 0.0701 0.6408 0.0771; 0.1191 0.3896 0.8766; 0.1365 0.3920 0.6238; 0.1142 0.3990 0.3776; 0.1333 0.3528 0.1246; 0.1741 0.1527 0.8278; 0.0624 0.1660 0.5560; 0.1769 0.1559 0.3167"}}, "notes_on_the_results": {"doubts": ["In every method the tetragonal cell has distorted with the cell's own period, and only 33 to 37% of the Hf and Zr that could have eight bonds keep them. That can halve its permittivity."]}, "run_times": ["one phase's search with PET-MAD, and its r²SCAN+rVV10 relaxations in our DFT code, 3 runs (95 atoms): 402 to 1,576 s each on 4 vCPUs (AMD EPYC).", "one phase's search with PET-MAD, and its r²SCAN+rVV10 relaxations in our DFT code, 3 runs (95 atoms): 606 to 2,092 s each on 8 vCPUs (AMD EPYC).", "one phase's r²SCAN+rVV10 relaxations in our DFT code as a clamped film, with starts and steps from PET-MAD, 3 runs (95 atoms): 247 to 705 s each on 8 vCPUs (AMD EPYC, Intel Xeon).", "r²SCAN+rVV10 relaxations and responses to fields and strains, for 3 phases, in our DFT code (95 atoms): 8,703 s on 16 vCPUs (Intel Xeon).", "the phases relaxed again in r²SCAN, in our DFT code, with steps from PET-MAD (95 atoms): 1,144 s on 8 vCPUs (Intel Xeon).", "r²SCAN relaxations and responses to fields and strains, for 2 phases, in our DFT code (95 atoms): 1,201 s on 16 vCPUs (AMD EPYC 9R45).", "the phases relaxed again in PBEsol, in our DFT code, with steps from PET-MAD (95 atoms): 538 s on 8 vCPUs (Intel Xeon).", "PBEsol relaxations and responses to fields and strains, for 3 phases, in our DFT code (95 atoms): 1,182 s on 16 vCPUs (AMD EPYC 9R45).", "the phases relaxed again in LDA, in our DFT code, with steps from PET-MAD (95 atoms): 503 s on 8 vCPUs (Intel Xeon).", "LDA relaxations and responses to fields and strains, for 3 phases, in our DFT code (95 atoms): 1,830 s on 16 vCPUs (Intel Xeon 6975P-C).", "HSE06 single points in our DFT code, with a search for lower electronic states (95 atoms): 2,761 s on 16 vCPUs (Intel Xeon)."]}